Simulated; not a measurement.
{"formula": "Y4Rh3Ge", "space_group": "Pmm2", "property": "relaxed structure and formation energy", "method": {"name": "r²SCAN", "program": "dft", "known_error": "On alloys and other crystals with few anions or none in our tests, it missed measured formation enthalpies by 0.05 eV per atom and volumes by 1.5% on average. Its competing phases and elements may have used any of our builds. Put on one zero, their energies agreed within 0.13 meV per atom in nine of ten, but about one magnetic run in fifty ended in another state."}, "notes": ["A learned potential took the relaxation's first steps, and DFT finished it. No distortion of lower symmetry was looked for, except any that an order of spins or orbitals brings, so the crystal may be unstable against one.", "The hull is built from a list of measured and predicted phases of these elements, in the same method. Most of those were relaxed by a learned potential and then loosely by DFT, which in a few left the potential's cell as it was.", "In our tests the cohesive energies of 22 transition metals missed by 0.4 eV per atom on average, and a compound carries its elements' errors in proportion.", "The states at the Fermi level are averaged over about 0.1 eV.", "A label such as Y1 counts that element's sites, in the structure's order.", "The formation energy is relative to hcp Y (ferromagnetic in r²SCAN, unlike the real metal; the moments lower that metal by about 40 meV per Y atom), fcc Rh and diamond Ge.", "Our list of phases has no other structure of this formula, so none was compared."], "structure": {"cell": {"a": 3.906, "b": 4.166, "c": 10.644}, "sites": [["Y", "1a", 0, 0, 0], ["Y", "1b", 0, 0.5, 0.2899], ["Y", "1c", 0.5, 0, 0.5033], ["Y", "1d", 0.5, 0.5, 0.7789], ["Rh", "1a", 0, 0, 0.73], ["Rh", "1b", 0, 0.5, 0.5602], ["Rh", "1c", 0.5, 0, 0.2177], ["Ge", "1d", 0.5, 0.5, 0.07]], "relaxed_in": "r²SCAN", "before_relaxation": {"source": "a calculated one from the Alexandria database", "space_group": "Pmm2", "cell": {"a": 3.863, "b": 4.266, "c": 10.648}, "sites": [["Y", "1a", 0, 0, 0], ["Y", "1b", 0, 0.5, 0.2919], ["Y", "1c", 0.5, 0, 0.5042], ["Y", "1d", 0.5, 0.5, 0.7793], ["Rh", "1a", 0, 0, 0.7309], ["Rh", "1b", 0, 0.5, 0.5602], ["Rh", "1c", 0.5, 0, 0.2173], ["Ge", "1d", 0.5, 0.5, 0.0705]]}}, "values": {"formation_energy_eV_per_atom": -0.862, "energy_above_hull_meV_per_atom": 60, "cohesive_energy_eV_per_atom": 5.45, "band_gap_eV": 0.0, "states_at_fermi_level_per_eV_per_atom": 0.48, "unenhanced_sommerfeld_coefficient_mJ_per_K2_per_mol_of_atoms": 1.13, "density_g_per_cm3": 7.06, "volume_Å3_per_atom": 21.65, "magnetic_order": "none", "dimensions_of_bonding": 3, "is_polar": true, "nearest_neighbours_Å": {"Rh–Ge": 2.61, "Rh–Rh": 2.76, "Y–Rh": 2.87}, "neighbours": {"Y1": "3 Rh (1 at 2.87 and 2 at 3.03 Å), 4 Ge at 2.95 Å and 6 Y (4 at 3.70 and 2 at 3.72 Å)", "Y2": "5 Rh (1 at 2.88 and 4 at 2.96 Å), 2 Ge at 3.05 Å and 6 Y (4 at 3.65 and 2 at 3.72 Å)", "Y3": "7 Rh (4 at 2.92, 1 at 3.04 and 2 at 3.10 Å) and 6 Y (2 at 3.60 and 4 at 3.65 Å)", "Y4": "6 Rh (4 at 2.90 and 2 at 3.04 Å), 1 Ge at 3.10 Å and 6 Y (2 at 3.60 and 4 at 3.70 Å)", "Rh1 and Rh2": "2 Rh at 2.76 Å and 7 Y at 2.87 to 3.10 Å", "Rh3": "2 Ge at 2.61 Å (106° apart) and 7 Y (4 at 2.96, 2 at 3.03 and 1 at 3.04 Å)", "Ge": "2 Rh at 2.61 Å (106° apart) and 7 Y (4 at 2.95, 2 at 3.05 and 1 at 3.10 Å)"}, "shortest_distances_of_other_pairs_Å": {"Ge–Ge": 3.91}, "lowest_mixture_of_other_formulas": [{"formula": "YRh", "space_group": "Pm-3m", "share_of_atoms": 0.667, "formation_energy_eV_per_atom": -0.874, "structure_is_from": "the Materials Project"}, {"formula": "Y4Ge3", "space_group": "I-43d", "share_of_atoms": 0.219, "formation_energy_eV_per_atom": -1.013, "structure_is_by_analogy": true}, {"formula": "Y4Rh4Ge3", "space_group": "C2/c", "share_of_atoms": 0.115, "formation_energy_eV_per_atom": -1.022, "structure_is_by_analogy": true}], "energy_above_that_mixture_meV_per_atom": 60}, "notes_on_the_results": {"notes": ["No lower state came from starting with parallel spins."]}, "run_times": {"relaxation_and_ground_state": ["The learned potential PET-MAD, first guess at the structure, which DFT may not use (8 atoms): 12 s on 4 vCPUs (AMD EPYC).", "r²SCAN single point, 5 runs (8 atoms): from 16 s (196 k-points, light settings) to 33 s (528 k-points) on 4 vCPUs (AMD EPYC), summing to 2.0 min.", "r²SCAN relaxation (8 atoms, 240 k-points, 9 steps): 18 s on 16 vCPUs (AMD EPYC).", "r²SCAN single point with band energies (8 atoms, 270 k-points, bands at 243 k-points): 14 s on 16 vCPUs (AMD EPYC).", "Together these used 17 vCPU-minutes."]}}